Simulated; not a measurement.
{"formula": "Sb2Si3O9", "space_group": "P6_3/m", "property": "band gap under pressure", "method": {"name": "r²SCAN+rVV10, from cells of slightly less and more volume with the shape and atoms relaxed, at 0 K", "program": "dft", "known_error": "In our tests of r²SCAN on nine mostly stiff crystals without moments, the gap's dE/d ln V was on average 1.0 eV from the measured one and its dE/dP 7 meV per GPa, though a soft crystal's error per GPa can be many times that."}, "notes": ["Its molecules, chains or layers are only weakly bound to one another, so the modulus, and any slope per GPa, is rough.", "The slopes leave out spin–orbit coupling, which can change them.", "The remaining notes are on the crystal's structure and ground state.", "The gap in r²SCAN+rVV10 is typically 20 to 30% too narrow, by our tests."], "values": {"gap_slope_with_pressure_meV_per_GPa": -37.8, "gap_slope_with_log_volume_eV": 1.87, "least_direct_gap_slope_with_log_volume_eV": 1.41, "hydrostatic_bulk_modulus_GPa": 49.5}, "structure": {"cell": {"a": 6.879, "c": 9.147}, "sites": [["Sb", "4f", "1/3", "2/3", 0.0188], ["Si", "6h", 0.2799, 0.0753, 0.25], ["O", "6h", 0.0656, 0.8189, 0.25], ["O", "12i", 0.0995, 0.678, 0.6038]], "relaxed_in": "r²SCAN+rVV10", "starting_structure": "a calculated one from the Materials Project"}, "ground_state": {"method": "r²SCAN+rVV10", "program": "dft", "energy_above_hull_meV_per_atom": 0, "band_gap_eV": 4.65, "band_gap_with_spin_orbit_eV": 4.61, "magnetic_order": "none"}, "notes_on_the_results": {"notes": ["With 2% less and more volume (steps of 0.02 in ln V), and the shape and atoms relaxed, the pressure changes by +1.09 and −0.89 GPa, which is a bulk modulus of 49.5 GPa. Each 1% of volume changes a by 0.25% and c by 0.50%.", "The r²SCAN+rVV10 gap changes by −40 meV when squeezed and by +35 meV when stretched, so dE/d ln V is 1.87 eV and dE/dP is −37.8 meV per GPa.", "The least direct gap changes by −30 meV when squeezed and by +26 meV when stretched, so its dE/d ln V is 1.41 eV and its dE/dP is −28.5 meV per GPa."]}, "run_times": {"this_property": ["r²SCAN+rVV10 relaxation in a fixed cell, 5 runs (28 atoms, 144 k-points): from 11 s (1 step) to 24 s (5 steps) on 16 vCPUs (AMD EPYC), summing to 92 s.", "r²SCAN+rVV10 single point with band energies, 3 runs (28 atoms, 48 k-points, bands at 38 k-points): 9 to 12 s each on 16 vCPUs (AMD EPYC), summing to 31 s.", "Together these used 33 vCPU-minutes."]}}